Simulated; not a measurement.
{"formula": "TaNb3Se2", "space_group": "C2/m", "property": "relaxed structure and formation energy", "method": {"name": "r²SCAN", "program": "dft", "known_error": "On compounds other than oxides and halides in our tests, it missed measured formation enthalpies by 0.06 eV per atom and volumes by 1.6% on average. Its competing phases and elements may have used any of our builds. Put on one zero, their energies agreed within 0.13 meV per atom in nine of ten, but about one magnetic run in fifty ended in another state."}, "notes": ["A learned potential took the relaxation's first steps, and DFT finished it. No distortion of lower symmetry was looked for, except any that an order of spins or orbitals brings, so the crystal may be unstable against one.", "The values with spin–orbit coupling rest on a further run, with no atom moved. All the others leave it out.", "The hull is built from a list of measured and predicted phases of these elements, in the same method. Most of those were relaxed by a learned potential and then loosely by DFT, which in a few left the potential's cell as it was.", "In our tests the cohesive energies of 22 transition metals missed by 0.4 eV per atom on average, and a compound carries its elements' errors in proportion.", "The states at the Fermi level are averaged over about 0.1 eV.", "A label such as Nb1 counts that element's sites, in the structure's order.", "The formation energy is relative to bcc Ta, bcc Nb and trigonal Se.", "Our list of phases has no other structure of this formula, so none was compared."], "values": {"formation_energy_eV_per_atom": -0.605, "energy_above_hull_meV_per_atom": 11, "cohesive_energy_eV_per_atom": 5.99, "band_gap_eV": 0.0, "states_at_fermi_level_per_eV_per_atom": 0.5, "unenhanced_sommerfeld_coefficient_mJ_per_K2_per_mol_of_atoms": 1.19, "density_g_per_cm3": 9.13, "volume_Å3_per_atom": 18.72, "magnetic_order": "none", "formation_energy_with_spin_orbit_eV_per_atom": -0.606, "band_gap_with_spin_orbit_eV": 0.0, "states_at_fermi_level_with_spin_orbit_per_eV_per_atom": 0.49, "dimensions_of_bonding": 3, "is_polar": false, "nearest_neighbours_Å": {"Nb–Se": 2.62, "Ta–Se": 2.81}, "neighbours": {"Ta": "2 Se at 2.81 and 2.90 Å, 8 Nb at 2.83 to 3.42 Å and 4 Ta (2 at 2.86 and 2 at 3.43 Å)", "Nb1": "3 Se (2 at 2.72 and 1 at 2.82 Å), 8 Nb (4 at 2.87 to 2.97 and 4 at 3.43 to 3.56 Å) and 3 Ta (2 at 2.96 and 1 at 3.42 Å)", "Nb2": "5 Se (3 at 2.64 and 2 at 2.70 Å), 2 Ta at 2.94 Å and 6 Nb at 3.04 to 3.44 Å", "Nb3": "2 Se at 2.62 Å, 3 Ta (2 at 2.83 and 1 at 3.11 Å) and 8 Nb at 2.87 to 3.43 Å", "Se1": "5 Nb (2 at 2.62, 2 at 2.70 and 1 at 2.82 Å) and 1 Ta at 2.90 Å", "Se2": "5 Nb (3 at 2.64 and 2 at 2.72 Å) and 1 Ta at 2.81 Å"}, "lowest_mixture_of_other_formulas": [{"formula": "Nb2Se", "space_group": "C2/m", "share_of_atoms": 0.5, "formation_energy_eV_per_atom": -0.621, "structure_is_from": "the Materials Project"}, {"formula": "TaNbSe", "space_group": "P4/nmm", "share_of_atoms": 0.5, "formation_energy_eV_per_atom": -0.611, "structure_is_from": "OQMD"}], "energy_above_that_mixture_meV_per_atom": 11}, "structure": {"cell": {"a": 14.043, "b": 3.429, "c": 9.338, "beta": 92.38}, "sites": [["Ta", "4i", 0.2442, 0, 0.3776], ["Nb", "4i", 0.0858, 0, 0.6461], ["Nb", "4i", 0.2826, 0, 0.8771], ["Nb", "4i", 0.4148, 0, 0.6011], ["Se", "4i", 0.0766, 0, 0.186], ["Se", "4i", 0.3603, 0, 0.1399]], "relaxed_in": "r²SCAN", "before_relaxation": {"source": "a calculated one, made by putting other elements into a structure from the Materials Project or the Crystallography Open Database and relaxing it with the learned potential PET-OMat", "space_group": "C2/m", "cell": {"a": 14.089, "b": 3.449, "c": 9.384, "beta": 92.43}, "sites": [["Ta", "4i", 0.2425, 0, 0.3772], ["Nb", "4i", 0.0877, 0, 0.6479], ["Nb", "4i", 0.2857, 0, 0.8742], ["Nb", "4i", 0.4165, 0, 0.603], ["Se", "4i", 0.0731, 0, 0.1825], ["Se", "4i", 0.3583, 0, 0.1392]]}}, "notes_on_the_results": {"notes": ["Through its 3 Se, Nb1 shares an edge with 1 Nb, and corners with 10 Nb (Nb–Se–Nb 66 to 141°). Through its 5 Se, Nb2 shares edges with 6 Nb, and corners with 8 Nb (Nb–Se–Nb 125 to 141°). Through its 2 Se, Nb3 shares an edge with 1 Nb, and corners with 6 Nb (Nb–Se–Nb 66 to 125°). That count leaves out Ta.", "No lower state came from starting with parallel or opposed spins."]}, "run_times": {"relaxation_and_ground_state": ["The learned potential PET-MAD, first guess at the structure, which DFT may not use (12 atoms): 14 s on 4 vCPUs (AMD EPYC).", "r²SCAN single point, 2 runs (12 atoms): 15 s (144 k-points, light settings) and 17 s (40 k-points, spin-polarised) on 4 vCPUs (AMD EPYC).", "r²SCAN single point, 9 runs: from 7 s (12 atoms, 144 k-points, spin-polarised, light settings) to 30 s (24 atoms, 72 k-points, spin-polarised, light settings) on 16 vCPUs (AMD EPYC), summing to 2.3 min.", "r²SCAN relaxation (12 atoms, 180 k-points, 7 steps): 19 s on 16 vCPUs (AMD EPYC).", "r²SCAN single point with band energies (12 atoms, 225 k-points, bands at 264 k-points): 19 s on 16 vCPUs (AMD EPYC).", "r²SCAN single point with density of states (12 atoms, 80 k-points, 640-point k-mesh for the density of states): 14 s on 16 vCPUs (AMD EPYC).", "r²SCAN+SOC single point with density of states (12 atoms, 80 k-points, 640-point k-mesh for the density of states): 46 s on 16 vCPUs (AMD EPYC).", "Together these used 67 vCPU-minutes."]}}